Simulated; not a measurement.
{"formula": "Ag4SeS", "space_group": "P4mm", "property": "spin–orbit splittings at the band edges", "method": {"name": "r²SCAN with spin–orbit coupling", "program": "dft", "known_error": "In our tests on 11 semiconductors with no atom heavier than tellurium, r²SCAN's split-off energies were typically 5% under the measured ones (in Carrier and Wei, arXiv:cond-mat/0403409), while its gaps are usually too narrow, and its spin splittings have had only one test against measurement (Sakano et al., arXiv:1205.3005)."}, "notes": ["The bands, and so the gap, were made self-consistent with spin–orbit coupling, with no atom moved.", "The remaining notes are on the crystal's structure and ground state.", "r²SCAN puts Cu's and Ag's filled d levels too high, so such a compound's gap is typically 0.6 to 1.1 eV too narrow, and can close."], "structure": {"cell": {"a": 5.831, "c": 4.154}, "sites": [["Ag", "4d", 0.2517, 0.2517, 0], ["Se", "1a", 0, 0, 0.3566], ["S", "1b", 0.5, 0.5, 0.678]], "relaxed_in": "r²SCAN", "starting_structure": "a calculated one from the Open Quantum Materials Database"}, "values": {"r²SCAN_gap_without_the_coupling_eV": 0.79, "r²SCAN_gap_with_the_coupling_eV": 0.75, "valence_top_at": "Z", "conduction_bottom_at": "Γ", "valence_spin_splitting_meV": 0, "valence_spin_splitting_coefficient_α_eV_Å": 0.06, "conduction_spin_splitting_meV": 0, "conduction_spin_splitting_coefficient_α_eV_Å": "under 0.05"}, "ground_state": {"method": "r²SCAN", "program": "dft", "energy_above_hull_meV_per_atom": 16, "magnetic_order": "none"}, "notes_on_the_results": {"notes": ["Without the coupling, neither edge is a threefold level that lies clear of the other bands, so no split-off energy is given.", "Spins at the valence edge: the band's two branches lie within 1 meV of each other. Near Z they part by 2αk, with a linear coefficient α of 0.06 eV Å across [0 0 1] and next to nothing along it. The two branches carry next to no spin. What they have is about 8% of a full spin, and its share on one axis, 100%, doesn't count.", "Spins at the conduction edge: the band's two branches lie within 1 meV of each other. Near Γ they have no splitting that is linear in k, or one with a coefficient under 0.05 eV Å. The fit gives about 0.007, which is too small to be resolved here.", "The remaining notes are on the crystal's structure and ground state.", "The crystal's relaxation began in space group P1 with 6 atoms in the primitive cell, and ended within 0.03 Å of the higher symmetry of space group P4mm."]}, "run_times": {"this_property": ["r²SCAN+SOC single point with band energies (6 atoms, 112 k-points, with a search for the band edges over many further k-points): 34 s on 16 vCPUs (AMD EPYC)."]}}